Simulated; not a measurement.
{"formula": "CaRu2B2", "space_group": "C2/c", "property": "electric field gradients and quadrupole couplings", "method": {"name": "r²SCAN", "program": "dft", "known_error": "In our tests on 74 crystals, 83 quadrupole couplings of various elements lay typically 10% from the measured ones, and within 25% four times in five, though small ones can be far off."}, "notes": ["The gradients are for atoms at rest. Vzz is the tensor's principal value of largest size. A coupling is the size of eQVzz/h, for the isotope's tabulated quadrupole moment Q (Stone, IAEA, INDC(NDS)-0833, 2021). A site's number counts its element's sites in the structure's order."], "caution": "Some of these results are doubtful; see the notes after them.", "values": {"sites": {"Ca": {"Vzz_1e21_V_per_m2": 1.5, "asymmetry": 0.06, "isotope": "43Ca", "quadrupole_coupling_size_MHz": 1.48, "highest_NQR_line_MHz": 0.318}, "Ru": {"Vzz_1e21_V_per_m2": -9.06, "asymmetry": 0.67, "isotope": "101Ru", "quadrupole_coupling_size_MHz": 101, "highest_NQR_line_MHz": 28.2}, "B1": {"Vzz_1e21_V_per_m2": 1.25, "asymmetry": 0.23, "Vzz_axis": "at 76° to its shortest bond (to Ru)", "isotope": "11B", "quadrupole_coupling_size_MHz": 1.22, "highest_NQR_line_MHz": 0.618}, "B2": {"Vzz_1e21_V_per_m2": -1.15, "asymmetry": 0.38, "Vzz_axis": "at 12° to its shortest bond (to Ru)", "isotope": "11B", "quadrupole_coupling_size_MHz": 1.13, "highest_NQR_line_MHz": 0.58}}}, "structure": {"cell": {"a": 5.873, "b": 9.815, "c": 5.697, "beta": 120.96}, "sites": [["Ca", "4e", 0, 0.1044, 0.25], ["Ru", "8f", 0.1087, 0.3598, 0.028], ["B", "4e", 0, 0.4851, 0.25], ["B", "4e", 0, 0.8172, 0.25]], "relaxed_in": "r²SCAN", "starting_structure": "a calculated one from the Alexandria database"}, "ground_state": {"method": "r²SCAN", "program": "dft", "energy_above_hull_meV_per_atom": 10, "magnetic_order": "none"}, "notes_on_the_results": {"notes": ["By Löwdin's projections, B1's p orbital along the axis of Vzz holds 0.75 electrons, and the two across it 0.85 each on average; B2's p orbital along the axis of Vzz holds 0.85 electrons, and the two across it 0.80 each on average. These counts move charge from anions to cations, so they compare only between sites with like neighbours, and to about 0.03 electron. In our tests an imbalance of under 0.2 electron followed the gradient poorly.", "At Ca and Ru, a coarser mesh of k-points may change the gradient by up to a quarter, or by 0.04 × 10²¹ V/m² where it is small.", "The remaining notes are on the crystal's structure and ground state.", "The crystal lies 10 meV per atom above another structure of this formula, one from Alexandria in space group I4/mmm."]}, "run_times": {"this_property": ["r²SCAN single point with electric field gradients, 2 runs (10 atoms): 13 s (1,215 k-points) and 26 s (2,940 k-points) on 16 vCPUs (AMD EPYC).", "r²SCAN single point (10 atoms, 675 k-points): 12 s on 16 vCPUs (AMD EPYC).", "Together these used 14 vCPU-minutes."]}}